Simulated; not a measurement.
{"formula": "Y5Pd4Cu", "space_group": "P4/mmm", "property": "Bader charges", "method": {"name": "r²SCAN, with Bader's analysis of the density", "program": "our DFT code", "known_error": "In our tests on over 100 crystals, our DFT code's and VASP's mean charges of an element differed by 0.01 e in the median, and by about 0.3 e at most, in perchlorates, where our DFT code's match a calculation with all the electrons."}, "notes": ["Sites are numbered by element in the order of the structure's list, and are given only where an element's atoms differ by 0.05 e or more.", "A Bader charge is not an oxidation state: in a salt it's usually smaller, and in an alloy it also counts how the atoms share the space.", "Our own script averages the atoms' charges, and gives any maximum of the density on a bond between two like atoms of a non-metal or metalloid to those atoms.", "Electrons between the atoms, as in an electride, count as an atom's unless the density has a maximum there."], "values": {"mean_charges_e": {"Y": 1.62, "Pd": -1.66, "Cu": -1.47}, "charges_of_unlike_sites_e": {"Y1": 1.65, "Y2": 1.65, "Y3": 1.59}, "mean_basin_volumes_Å3": {"Y": 15.8, "Pd": 27.4, "Cu": 24.6}}, "structure": {"cell": {"a": 3.493, "c": 17.443}, "sites": [["Y", "1a", 0, 0, 0], ["Y", "2g", 0, 0, 0.2009], ["Y", "2g", 0, 0, 0.4016], ["Pd", "2h", 0.5, 0.5, 0.1006], ["Pd", "2h", 0.5, 0.5, 0.3009], ["Cu", "1d", 0.5, 0.5, 0.5]], "relaxed_in": "r²SCAN", "starting_structure": "a calculated one from the Alexandria database"}, "ground_state": {"method": "r²SCAN", "program": "our DFT code", "energy_above_hull_meV_per_atom": 36, "magnetic_order": "none"}, "run_times": {"this_property": ["Our DFT code, r²SCAN single point with Bader charges (10 atoms, 392 k-points): 33 s on 4 vCPUs (AMD EPYC)."]}}